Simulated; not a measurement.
{"formula": "C12H12N2O6", "space_group": "P-1", "property": "orbital make-up of the electronic states", "method": {"name": "r²SCAN+rVV10, with Löwdin's projections of the states", "program": "our DFT code", "known_error": "In our tests on 61 crystals, our DFT code and VASP agreed within 0.05 eV on a centre and 1 point on a share nine times in ten, but another choice of orbitals often changes a share by 10 to 60% of itself, and typically moves a centre by 0.1 eV, or by 0.3 for an early metal's d and 0.7 for a metal's p."}, "notes": ["Our DFT code projects the states on free atoms' orbitals, made orthogonal by Löwdin's method, and our own script averages over energy, so counts and shares are approximate.", "A shell's centre is the mean energy of the middle 80% of its filled states, over all its element's atoms, and its marks are the means around their 10% and 90% points. Its count includes its share of the bonds, so a formally empty shell has one too.", "Energies are from the valence-band top, and states are counted down to −12 eV. A shell may have gaps between its marks, so its centre is a mean and needn't be a level. Weight in a distant band can pull a mark far out, and the centre too.", "The shares of the highest filled and the lowest empty state are means over any states that are degenerate with them. Those within 0.3 eV can differ, since a flatter band nearby can outweigh that state.", "The rest of the states lies in shells that aren't named, such as most elements' outer s, or in no orbital, as between the atoms.", "The remaining notes are on the crystal's structure and ground state.", "In a crystal of molecules, the gap in r²SCAN+rVV10 was typically 35 to 45% narrower than by G₀W₀ in our tests."], "caution": "Some of these results are doubtful; see the notes after them.", "structure": {"cell": {"a": 3.586, "b": 9.036, "c": 9.81, "alpha": 109.11, "beta": 98.96, "gamma": 100.36}, "sites": [["C", "2i", 0.0176, 0.2161, 0.2135], ["C", "2i", 0.0303, 0.5106, 0.7101], ["C", "2i", 0.0879, 0.3687, 0.3259], ["C", "2i", 0.1637, 0.81, 0.9294], ["C", "2i", 0.2909, 0.6848, 0.9647], ["C", "2i", 0.4686, 0.071, 0.5633], ["H", "2i", 0.0104, 0.6113, 0.3674], ["H", "2i", 0.1088, 0.1197, 0.2421], ["H", "2i", 0.2335, 0.3896, 0.4378], ["H", "2i", 0.2199, 0.9258, 0.0185], ["H", "2i", 0.315, 0.4475, 0.8741], ["H", "2i", 0.4437, 0.8386, 0.2236], ["O", "2i", 0.3147, 0.1726, 0.5401], ["O", "2i", 0.4, 0.9339, 0.3066], ["O", "2i", 0.4726, 0.6986, 0.0922], ["N", "2i", 0.2133, 0.539, 0.8508]], "relaxed_in": "r²SCAN+rVV10", "starting_structure": "a measured one from the Crystallography Open Database"}, "values": {"filled_shells": {"C 2p": {"electrons_per_atom": 2.5, "centre_eV": -5.34, "lower_mark_eV": -9.8, "upper_mark_eV": -1.4}, "H 1s": {"electrons_per_atom": 0.6, "centre_eV": -6.61, "lower_mark_eV": -10.7, "upper_mark_eV": -3.7}, "O 2p": {"electrons_per_atom": 4.6, "centre_eV": -3.92, "lower_mark_eV": -7.8, "upper_mark_eV": -1.0}, "N 2p": {"electrons_per_atom": 3.6, "centre_eV": -6.56, "lower_mark_eV": -11.3, "upper_mark_eV": -1.9}}, "shares_within_0.3_eV_of_the_valence_band_top_percent": {"C 2p": 69, "O 2p": 25, "N 2p": 5, "the rest": 1}, "shares_within_0.3_eV_of_the_conduction_band_bottom_percent": {"C 2p": 55, "O 2p": 37, "N 2p": 3, "the rest": 4}, "shares_of_the_highest_filled_state_percent": {"C 2p": 74, "O 2p": 21, "N 2p": 3, "the rest": 1}, "shares_of_the_lowest_empty_state_percent": {"C 2p": 51, "O 2p": 46, "the rest": 3}}, "ground_state": {"method": "r²SCAN+rVV10", "program": "our DFT code", "energy_above_hull_meV_per_atom": 186, "magnetic_order": "none"}, "notes_on_the_results": {"notes": ["What a shell has below the lowest energy that is counted, as in the 2s bands of N, O and F, is left out, so its count can be short. That limit may run through a band here, so the marks and centres of H 1s and N 2p may depend on it.", "The remaining notes are on the crystal's structure and ground state.", "Its volume ends 8% smaller than in the measured structure from which it began. The calculation leaves out thermal and zero-point expansion."]}, "run_times": {"this_property": ["Our DFT code, r²SCAN+rVV10 single point with density of states (32 atoms, 63 k-points, 672-point k-mesh for the density of states): 53 s on 16 vCPUs (AMD EPYC)."]}}